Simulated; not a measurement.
{"subject": "A step of wet etching: the Si–Ge bond of Si(GeH₃)(OH)₂–GeH₃, attacked in water by HF with acetic acid, with 3 further water molecules", "context": "The cluster is a free molecule that stands for one site of SiGe, with no lattice to hold it. The etchant is met in HF diluted with acetic acid. Clusters and etchants are crossed systematically, so this needn't be a workable etch, and one step's rate isn't a film's etch rate.", "cluster_smiles": "O[Si:1](O)([GeH3])[GeH3:2]", "etchant_smiles": "[FH:3].CC(O)=O", "numbered_atoms": "1 is the centre, 2 leaves it, and 3 or an atom like it attacks. Protons on N, O, S and halogens are free to move, so the names are of the starting forms.", "total_charge": 0, "method": {"search": "A learned potential (OrbMol-v2), with a correction for the solvent that we fitted to DFT, searched at random for the complexes, intermediates and saddles, with protons passing directly or by way of the other molecules. It kept only paths on which the named etchant breaks the named bond, though a water may bind the centre too, and which leave the cluster's other bonds whole. So an attack by another of the molecules, on another bond or on a capping group may be faster. Most of that search ran on a quicker network that we taught to copy the potential, which then refined the lowest. All structures are closed shells, so no path by way of radicals, or of the solid's own electrons and holes, was searched.", "structures_and_vibrations": "B3LYP-D4 in PySCF, in a C-PCM continuum of water with SMD's radii (but at least 2 Å for metals), then converged the lowest candidates, followed each saddle downhill to both its ends by relaxations in short steps, and gave the vibrations, by differences of its forces. Its basis is def2-SVP on H to F, and def2-TZVP on heavier atoms without the main groups' f functions, with diffuse functions on N, chalcogens and halogens. Every structure, vibration and energy here is from DFT or beyond. ", "energies": "Final energies are single points by PySCF, in the def2-TZVPD basis with density fitting, in SMD's continuum of water at 25 °C, with SMD18's radii for Br and I and at least 2 Å for each metal. Elements past Kr have def2's scalar-relativistic core potentials, and there is no other relativity, no spin–orbit coupling and no counterpoise correction. The second continuum is C-PCM, with 1.2 times the van der Waals radii (1.32 Å for H, and at least 2.4 Å for metals) and no surface tensions. The values in a vacuum are on the same structures. There most ions with two or more negative charges don't bind their last electrons, which only the basis holds in. CCSD(T) is a composite estimate of its basis limit in a vacuum, with ωB97M-V's solvation energy added: Hartree–Fock in quadruple zeta, MP2's correlation extrapolated from triple and quadruple zeta (both by PySCF), and Psi4's DLPNO-CCSD(T) less its local MP2 in triple zeta, with its normal cut-offs, but for a tight one on pairs and looser ones on triples. The bases are jun-cc-pV(n+d)Z for H, B to F and Al to Cl, cc-pwCVnZ for the d block, and aug-cc-pwCVnZ less its highest diffuse shell for the heavier p block, with core potentials from Cu on. The d block's outer cores and the heavier p block's d shells are correlated, and other cores are frozen. On 14 small reactions of ours, the local approximation was 0.014 eV (0.6% of their mean size) from canonical CCSD(T) on average, and at most 0.04 eV (3%), and bound every complex a little too weakly. ωB97M-V was repeated in def2-QZVPPD, as a check of the basis. Psi4 repeated ωB97M-V as a second code, with PCMSolver's IEF-PCM on the same spheres, in the median of five tilings. It began from PySCF's orbitals in a small basis, and took from PySCF SMD's surface tensions and any core potentials' integrals.", "charges_and_bond_orders": "Charges, Wiberg's bond orders (both in intrinsic atomic orbitals) and frontier levels are ωB97M-V's in SMD. Atoms are numbered by their lines in that point's own structure, and angles are in degrees.", "free_energies": "A free energy adds to each method's energy the zero-point and thermal terms of a rigid rotor and harmonic oscillator, with Grimme's free-rotor entropy for soft modes, at 1 mol/L. Each state is the lowest arrangement that was found for it, with no symmetry number or entropy of conformers, so values are for one bond. Changes of conformer and of hydrogen bonds, the moves of protons away from an intermediate's centre or within the reactants' and products' complexes, and a metal's uptake of water are all taken to be fast.", "barriers_and_rates": "The barrier is the largest rise in free energy along the path, from the separate reactants, their complex, or any intermediate that is reached before that rise's top. B3LYP-D4, with estimated thermal terms, judges which minima off the path are so reached. But where such a minimum seemed deep enough to raise the barrier, and its way in lay within about 30 kJ/mol of that top, ωB97M-V at 25 °C settles it for all methods. Every method's barrier is along the path that is lowest by ωB97M-V, which needn't be its own lowest. Rates are Eyring's, with no tunnelling or recrossing. The continuum is that of pure water at 25 °C at every temperature, which is a rough stand-in for a hot or concentrated bath, and its own entropy is counted in the energy. Bringing molecules together costs a gas's entropy here, so a barrier from the separate reactants probably grows too fast with temperature, by roughly 15 kJ/mol in 100 K, and these rates give no reliable activation energy."}, "known_errors": "These calculations missed their check against measurements, in every method. On 31 measured rates of molecules in water, ωB97M-V's barriers are 13 kJ/mol (17%) off on average, which is over a hundredfold in rate. It orders 49 of 53 clearly different pairs of molecules' rates rightly, but its differences are about as far off as the measured ones are large. Against 19 etch rates of Si, Ge and their compounds, each taken as one site's barrier, it's 27 kJ/mol (30%) off, and orders only 16 of 21 clear pairs rightly, so it doesn't predict selectivities. Its 22 activation energies are 30 kJ/mol (51%) too low on average. No molecule tested an oxidation, fluoride's attack on Si, or any bond of Si or Ge but Si–O, and nothing tested HfO₂, ZrO₂, a low-k film or any III–V compound but AlN. For bonds of Ge, ωB97M-V rightly makes SiGe slower than Si in TMAH, but with a barrier 40 kJ/mol (46%) too high. That of Ge in H₂O₂ is 57 (83%) too high, which wrongly makes it slower than Si there, though it really etches far faster. In our own tests, three new searches in place of the one, with an earlier and less thorough way of following them up, moved 102 barriers by 4 kJ/mol (6%) on average, 13 of them by over 10, and by at most 26. Converging and vibrating the structures again in a triple-zeta basis on every atom moved 21 smaller cases' barriers by 1.2 kJ/mol (1.4%) on average, and by at most 4. The forces leave out the grid's response. Adding it, on a finer grid, moved 34 structures' free energies by 0.3 kJ/mol on average (0.4% of a typical barrier), and by at most 3.", "separate_reactants": {"about": "The zero of every level is the cluster alone at 1 mol/L, and the etchant together with its waters at 1 mol/L, each in the continuum. That leaves out the coming together of C₂H₄O₂ and HF from a dilute bath, whose free energy is +5 kJ/mol by ωB97M-V at 1 mol/L, from three waters round each.", "cluster": {"centre": "Si2", "centre's_charge": 1.14, "centre's_neighbours": [{"atoms": "Si2–Ge5", "group": "GeH₃, which leaves", "length_ang": 2.399, "bond_order": 0.91, "charge": 0.15}, {"atoms": "Si2–O1", "group": "OH", "length_ang": 1.664, "bond_order": 0.75, "charge": -0.91, "hydrogen_bonds_accepted": 0, "angle_from_the_leaving_atom": 110}, {"atoms": "Si2–O3", "group": "OH", "length_ang": 1.664, "bond_order": 0.75, "charge": -0.91, "hydrogen_bonds_accepted": 0, "angle_from_the_leaving_atom": 110}, {"atoms": "Si2–Ge4", "group": "GeH₃", "length_ang": 2.386, "bond_order": 0.94, "charge": 0.19, "angle_from_the_leaving_atom": 115}], "highest_filled_eV": -9.09, "lowest_empty_eV": 0.843}, "etchant_with_its_waters": {"molecules": "C₂H₄O₂ + HF + 3 H₂O", "highest_filled_eV": -10.749}}, "mechanism": "associative: the centre takes a new group, and the bond breaks afterwards", "lowest_path_found": [{"point": "the reactants' complex", "molecules": "Ge₂SiH₈O₂ + C₂H₄O₂ + F⁻ + H₃O⁺ + 2 H₂O", "free_energy_at_25_C_kJ_per_mol": {"ωB97M-V": 20.9, "PBE0-D3(BJ)": 13.4, "r²SCAN-D4": 10.4, "LC-ωPBE-D3(BJ)": 18.7, "ωB97M-V in C-PCM": 29.6}, "energy_without_thermal_terms_by_ωB97M-V_kJ_per_mol": -48.2, "centre": "Si2", "centre's_charge": 1.13, "centre's_neighbours": [{"atoms": "Si2–Ge5", "group": "GeH₃, which leaves", "length_ang": 2.39, "bond_order": 0.94, "charge": 0.19}, {"atoms": "Si2–O1", "group": "OH", "length_ang": 1.651, "bond_order": 0.77, "charge": -0.93, "hydrogen_bonds_accepted": 0, "angle_from_the_leaving_atom": 107}, {"atoms": "Si2–O3", "group": "OH", "length_ang": 1.669, "bond_order": 0.74, "charge": -0.88, "hydrogen_bonds_accepted": 1, "angle_from_the_leaving_atom": 106}, {"atoms": "Si2–Ge4", "group": "GeH₃", "length_ang": 2.403, "bond_order": 0.9, "charge": 0.15, "angle_from_the_leaving_atom": 113}]}, {"point": "saddle 1", "what": "Between the two ends of its descents, Si2–F6 forms and H26 moves from F6 to O9.", "unstable_mode_per_cm": "91i", "that_mode_mostly_changes": ["Si2–F6"], "free_energy_at_25_C_kJ_per_mol": {"ωB97M-V": 49.3, "PBE0-D3(BJ)": 49.2, "r²SCAN-D4": 41.6, "LC-ωPBE-D3(BJ)": 50.6, "ωB97M-V in C-PCM": 54.5}, "energy_without_thermal_terms_by_ωB97M-V_kJ_per_mol": -20.5, "centre": "Si2", "centre's_charge": 1.14, "centre's_neighbours": [{"atoms": "Si2–Ge5", "group": "GeH₃, which leaves", "length_ang": 2.383, "bond_order": 0.92, "charge": 0.18}, {"atoms": "Si2–O1", "group": "OH", "length_ang": 1.713, "bond_order": 0.66, "charge": -0.89, "hydrogen_bonds_accepted": 1, "angle_from_the_leaving_atom": 99}, {"atoms": "Si2–O3", "group": "OH", "length_ang": 1.686, "bond_order": 0.69, "charge": -0.86, "hydrogen_bonds_accepted": 1, "angle_from_the_leaving_atom": 113}, {"atoms": "Si2–Ge4", "group": "GeH₃", "length_ang": 2.386, "bond_order": 0.92, "charge": 0.19, "angle_from_the_leaving_atom": 122}, {"atoms": "Si2–F6", "group": "F", "length_ang": 2.297, "bond_order": 0.17, "charge": -0.67, "hydrogen_bonds_accepted": 1, "angle_from_the_leaving_atom": 79}], "other_changing_bonds": [{"atoms": "F6–H26", "length_ang": 1.344, "bond_order": 0.24}, {"atoms": "O9–H26", "length_ang": 1.066, "bond_order": 0.58}], "other_imaginary_modes_counted_as_real_per_cm": ["24i"]}, {"point": "intermediate 1", "what": "an adduct", "molecules": "Ge₂SiH₈O₂F⁻ + C₂H₄O₂ + H₃O⁺ + 2 H₂O", "free_energy_at_25_C_kJ_per_mol": {"ωB97M-V": 41.2, "PBE0-D3(BJ)": 42.7, "r²SCAN-D4": 35.3, "LC-ωPBE-D3(BJ)": 44.6, "ωB97M-V in C-PCM": 45.2}, "energy_without_thermal_terms_by_ωB97M-V_kJ_per_mol": -31.2, "centre": "Si2", "centre's_charge": 1.18, "centre's_neighbours": [{"atoms": "Si2–Ge5", "group": "GeH₃, which leaves", "length_ang": 2.396, "bond_order": 0.9, "charge": 0.15}, {"atoms": "Si2–O1", "group": "OH", "length_ang": 1.758, "bond_order": 0.58, "charge": -0.9, "hydrogen_bonds_accepted": 1, "angle_from_the_leaving_atom": 94}, {"atoms": "Si2–O3", "group": "OH", "length_ang": 1.705, "bond_order": 0.66, "charge": -0.85, "hydrogen_bonds_accepted": 1, "angle_from_the_leaving_atom": 116}, {"atoms": "Si2–Ge4", "group": "GeH₃", "length_ang": 2.399, "bond_order": 0.9, "charge": 0.16, "angle_from_the_leaving_atom": 125}, {"atoms": "Si2–F6", "group": "F", "length_ang": 1.916, "bond_order": 0.33, "charge": -0.63, "hydrogen_bonds_accepted": 1, "angle_from_the_leaving_atom": 85}]}, {"point": "saddle 2", "what": "Between the two ends of its descents, Si2–Ge5 breaks.", "unstable_mode_per_cm": "63i", "that_mode_mostly_changes": ["Si2–Ge5"], "free_energy_at_25_C_kJ_per_mol": {"ωB97M-V": 52.1, "PBE0-D3(BJ)": 54.9, "r²SCAN-D4": 48.2, "LC-ωPBE-D3(BJ)": 71.2, "ωB97M-V in C-PCM": 60.7}, "energy_without_thermal_terms_by_ωB97M-V_kJ_per_mol": -13.8, "centre": "Si2", "centre's_charge": 1.51, "centre's_neighbours": [{"atoms": "Si2–Ge5", "group": "GeH₃, which leaves", "length_ang": 3.154, "bond_order": 0.27, "charge": -0.34}, {"atoms": "Si2–O1", "group": "OH", "length_ang": 1.665, "bond_order": 0.71, "charge": -0.86, "hydrogen_bonds_accepted": 1, "angle_from_the_leaving_atom": 81}, {"atoms": "Si2–O3", "group": "OH", "length_ang": 1.669, "bond_order": 0.71, "charge": -0.86, "hydrogen_bonds_accepted": 1, "angle_from_the_leaving_atom": 83}, {"atoms": "Si2–Ge4", "group": "GeH₃", "length_ang": 2.375, "bond_order": 0.91, "charge": 0.17, "angle_from_the_leaving_atom": 82}, {"atoms": "Si2–F6", "group": "F", "length_ang": 1.651, "bond_order": 0.56, "charge": -0.62, "hydrogen_bonds_accepted": 0, "angle_from_the_leaving_atom": 175}], "other_imaginary_modes_counted_as_real_per_cm": ["18i"]}, {"point": "intermediate 2", "what": "an intermediate with the bond broken and a new group on the centre", "molecules": "GeSiH₅O₂F + C₂H₄O₂ + GeH₃⁻ + H₃O⁺ + 2 H₂O", "free_energy_at_25_C_kJ_per_mol": {"ωB97M-V": 35.9, "PBE0-D3(BJ)": 40.3, "r²SCAN-D4": 30.5, "LC-ωPBE-D3(BJ)": 56.7, "ωB97M-V in C-PCM": 50.8}, "energy_without_thermal_terms_by_ωB97M-V_kJ_per_mol": -28.0, "centre": "Si2", "centre's_charge": 1.61, "centre's_neighbours": [{"atoms": "Si2–Ge5", "group": "GeH₃, which leaves", "length_ang": 4.321, "bond_order": 0, "charge": -0.32}, {"atoms": "Si2–O1", "group": "OH", "length_ang": 1.642, "bond_order": 0.74, "charge": -0.88, "hydrogen_bonds_accepted": 1, "angle_from_the_leaving_atom": 40}, {"atoms": "Si2–O3", "group": "OH", "length_ang": 1.632, "bond_order": 0.78, "charge": -0.92, "hydrogen_bonds_accepted": 0, "angle_from_the_leaving_atom": 121}, {"atoms": "Si2–Ge4", "group": "GeH₃", "length_ang": 2.381, "bond_order": 0.91, "charge": 0.14, "angle_from_the_leaving_atom": 75}, {"atoms": "Si2–F6", "group": "F", "length_ang": 1.625, "bond_order": 0.61, "charge": -0.59, "hydrogen_bonds_accepted": 0, "angle_from_the_leaving_atom": 131}]}, {"point": "saddle 3", "what": "Between the two ends of its descents, H26 moves from O9 to Ge5 and H29 moves from O12 to O10.", "unstable_mode_per_cm": "692i", "that_mode_mostly_changes": ["Ge5–H26", "O9–H26"], "free_energy_at_25_C_kJ_per_mol": {"ωB97M-V": 38.4, "PBE0-D3(BJ)": 40.5, "r²SCAN-D4": 26.6, "LC-ωPBE-D3(BJ)": 52.5, "ωB97M-V in C-PCM": 53.7}, "energy_without_thermal_terms_by_ωB97M-V_kJ_per_mol": -11.0, "centre": "Si2", "centre's_charge": 1.61, "centre's_neighbours": [{"atoms": "Si2–Ge5", "group": "GeH₃, which leaves", "length_ang": 4.491, "bond_order": 0, "charge": -0.21}, {"atoms": "Si2–O1", "group": "OH", "length_ang": 1.633, "bond_order": 0.78, "charge": -0.92, "hydrogen_bonds_accepted": 0, "angle_from_the_leaving_atom": 64}, {"atoms": "Si2–O3", "group": "OH", "length_ang": 1.643, "bond_order": 0.76, "charge": -0.87, "hydrogen_bonds_accepted": 1, "angle_from_the_leaving_atom": 51}, {"atoms": "Si2–Ge4", "group": "GeH₃", "length_ang": 2.378, "bond_order": 0.91, "charge": 0.16, "angle_from_the_leaving_atom": 148}, {"atoms": "Si2–F6", "group": "F", "length_ang": 1.624, "bond_order": 0.61, "charge": -0.59, "hydrogen_bonds_accepted": 0, "angle_from_the_leaving_atom": 102}], "other_changing_bonds": [{"atoms": "Ge5–H26", "length_ang": 1.955, "bond_order": 0.42}, {"atoms": "O9–H26", "length_ang": 1.15, "bond_order": 0.48}, {"atoms": "O10–H29", "length_ang": 1.543, "bond_order": 0.17}, {"atoms": "O12–H29", "length_ang": 1.025, "bond_order": 0.65}]}, {"point": "the products' complex", "molecules": "GeSiH₅O₂F + C₂H₄O₂ + GeH₄ + 3 H₂O", "free_energy_at_25_C_kJ_per_mol": {"ωB97M-V": -97.7, "PBE0-D3(BJ)": -79.5, "r²SCAN-D4": -92.9, "LC-ωPBE-D3(BJ)": -88.4, "ωB97M-V in C-PCM": -91.2}, "energy_without_thermal_terms_by_ωB97M-V_kJ_per_mol": -151.6, "centre": "Si2", "centre's_charge": 1.61, "centre's_neighbours": [{"atoms": "Si2–Ge5", "group": "GeH₄, which leaves", "length_ang": 4.249, "bond_order": 0, "charge": 0.38}, {"atoms": "Si2–O1", "group": "OH", "length_ang": 1.631, "bond_order": 0.78, "charge": -0.92, "hydrogen_bonds_accepted": 0}, {"atoms": "Si2–O3", "group": "OH", "length_ang": 1.636, "bond_order": 0.76, "charge": -0.9, "hydrogen_bonds_accepted": 1}, {"atoms": "Si2–Ge4", "group": "GeH₃", "length_ang": 2.38, "bond_order": 0.91, "charge": 0.15}, {"atoms": "Si2–F6", "group": "F", "length_ang": 1.625, "bond_order": 0.61, "charge": -0.59, "hydrogen_bonds_accepted": 0}]}], "barrier": {"at_25_C_kJ_per_mol": {"ωB97M-V": 52.1, "PBE0-D3(BJ)": 54.9, "r²SCAN-D4": 48.2, "LC-ωPBE-D3(BJ)": 71.2, "ωB97M-V in C-PCM": 60.7}, "range_over_the_methods_kJ_per_mol": 23.0, "that_range_as_percent_of_ωB97M-V's_barrier": 44, "by_ωB97M-V_it_runs": "from the separate reactants to saddle 2", "its_parts_by_ωB97M-V_kJ_per_mol": {"energy_in_a_vacuum": 12.5, "the_continuum": -26.3, "zero_point_energy": 8.7, "thermal_enthalpy": -1.2, "minus_T_times_entropy": 58.3}, "the_same_rise_by_the_structures'_B3LYP-D4_kJ_per_mol": 64.1, "the_same_rise_in_repeats_kJ_per_mol": {"ωB97M-V/def2-QZVPPD": 51.3, "ωB97M-V by Psi4": 52.1}}, "rates": [{"celsius": 25, "barrier_by_ωB97M-V_kJ_per_mol": 52.1, "log10_of_the_rate_per_second_with_1_mol_per_L_of_etchant_with_its_parts_together": {"ωB97M-V": 3.7, "PBE0-D3(BJ)": 3.2, "r²SCAN-D4": 4.3, "LC-ωPBE-D3(BJ)": 0.3, "ωB97M-V in C-PCM": 2.2}}, {"celsius": 80, "barrier_by_ωB97M-V_kJ_per_mol": 63.4, "log10_of_the_rate_per_second_with_1_mol_per_L_of_etchant_with_its_parts_together": {"ωB97M-V": 3.5, "PBE0-D3(BJ)": 3.1, "r²SCAN-D4": 4.1, "LC-ωPBE-D3(BJ)": 0.7, "ωB97M-V in C-PCM": 2.2}}], "other_minima": [{"point": "intermediate 3", "what": "an adduct", "molecules": "Ge₂SiH₉O₂F + C₂H₄O₂ + 3 H₂O", "free_energy_at_25_C_kJ_per_mol": {"ωB97M-V": 16.8, "PBE0-D3(BJ)": 23.9, "r²SCAN-D4": 20.2, "LC-ωPBE-D3(BJ)": 20.9, "ωB97M-V in C-PCM": 20.6}, "energy_without_thermal_terms_by_ωB97M-V_kJ_per_mol": -45.8, "centre": "Si2", "centre's_charge": 1.16, "centre's_neighbours": [{"atoms": "Si2–Ge5", "group": "GeH₃, which leaves", "length_ang": 2.397, "bond_order": 0.91, "charge": 0.17}, {"atoms": "Si2–O1", "group": "OH", "length_ang": 1.677, "bond_order": 0.72, "charge": -0.88, "hydrogen_bonds_accepted": 1, "angle_from_the_leaving_atom": 118}, {"atoms": "Si2–O3", "group": "OH₂", "length_ang": 1.953, "bond_order": 0.39, "charge": -0.73, "hydrogen_bonds_accepted": 0, "angle_from_the_leaving_atom": 90}, {"atoms": "Si2–Ge4", "group": "GeH₃", "length_ang": 2.399, "bond_order": 0.91, "charge": 0.16, "angle_from_the_leaving_atom": 123}, {"atoms": "Si2–F6", "group": "F", "length_ang": 1.787, "bond_order": 0.42, "charge": -0.61, "hydrogen_bonds_accepted": 1, "angle_from_the_leaving_atom": 90}], "imaginary_modes_counted_as_real_per_cm": ["10i"]}], "ways_into_side_wells": [{"from": "the reactants' complex", "to": "intermediate 3", "point": "saddle 4", "what": "Between the two ends of its descents, Si2–F6 forms, H15 moves from O13 to O3, H26 moves from F6 to O9, H30 moves from O10 to O12 and H32 moves from O12 to O13.", "unstable_mode_per_cm": "136i", "that_mode_mostly_changes": ["O9–H26", "F6–H26", "Si2–F6"], "free_energy_at_25_C_kJ_per_mol": {"ωB97M-V": 54.7, "PBE0-D3(BJ)": 54.0, "r²SCAN-D4": 47.9, "LC-ωPBE-D3(BJ)": 52.2, "ωB97M-V in C-PCM": 64.9}, "energy_without_thermal_terms_by_ωB97M-V_kJ_per_mol": 1.3, "centre": "Si2", "centre's_charge": 1.08, "centre's_neighbours": [{"atoms": "Si2–Ge5", "group": "GeH₃, which leaves", "length_ang": 2.394, "bond_order": 0.94, "charge": 0.2}, {"atoms": "Si2–O1", "group": "OH", "length_ang": 1.641, "bond_order": 0.8, "charge": -0.93, "hydrogen_bonds_accepted": 0, "angle_from_the_leaving_atom": 117}, {"atoms": "Si2–O3", "group": "OH₂", "length_ang": 1.767, "bond_order": 0.56, "charge": -0.73, "hydrogen_bonds_accepted": 0, "angle_from_the_leaving_atom": 101}, {"atoms": "Si2–Ge4", "group": "GeH₃", "length_ang": 2.39, "bond_order": 0.94, "charge": 0.21, "angle_from_the_leaving_atom": 118}, {"atoms": "Si2–F6", "group": "F", "length_ang": 2.596, "bond_order": 0.09, "charge": -0.63, "hydrogen_bonds_accepted": 1, "angle_from_the_leaving_atom": 77}], "other_changing_bonds": [{"atoms": "O3–H15", "length_ang": 1.055, "bond_order": 0.6}, {"atoms": "F6–H26", "length_ang": 1.147, "bond_order": 0.4}, {"atoms": "O9–H26", "length_ang": 1.203, "bond_order": 0.43}, {"atoms": "O13–H15", "length_ang": 1.453, "bond_order": 0.23}]}], "net_reaction": {"about": "That bond's reaction with the neutral reagent, between separate molecules in the continuum with no explicit water, each at 1 mol/L but for water, which is pure. Against eight measured equilibria, ωB97M-V's net reactions are 28 kJ/mol (109%) too favourable for the four in which HF replaces a borate's OH, and 6 (47%) off on average for the rest. Against the NBS tables (Wagman et al., J. Phys. Chem. Ref. Data 11, Suppl. 2, 1982), ωB97M-V in SMD hydrates a lone HF 14 kJ/mol (43%) too weakly, and a water 4 kJ/mol (16%) too strongly, which by itself makes the side with HF too high.", "smiles": "F + O[Si](O)([GeH3])[GeH3] >> O[Si](O)(F)[GeH3] + [GeH4]", "free_energy_at_25_C_kJ_per_mol": {"ωB97M-V": -146.1, "PBE0-D3(BJ)": -128.3, "r²SCAN-D4": -145.7, "LC-ωPBE-D3(BJ)": -135.7, "CCSD(T)": -141.7, "ωB97M-V in C-PCM": -146.4}, "energy_without_thermal_terms_by_ωB97M-V_kJ_per_mol": -138.9}, "other_saddles_or_held_points": {"about": "These are the structures' own B3LYP-D4 energies, with no thermal terms, above the reactants' complex. None is on the paths above.", "list": [{"between": ["intermediate 3", "intermediate 2"], "is_a_saddle": true, "energy_kJ_per_mol": 83.1, "changing_bonds_ang": ["Si–Ge 3.07", "O–H 1.43", "O–H 1.06"]}]}, "starts_in_the_search": 8354, "series": ["Si–GeH₃, with OH or GeH₃ on the centre, in which what changes is the number of GeH₃ groups on the centre", "Si(GeH₃)–GeH₃, with H or OH on the centre, in which what changes is the number of OH groups on the centre", "Si(GeH₃)–GeH₃, with OH or F on the centre, in which what changes is the number of F groups on the centre", "M(OH)₂ with two M′H₃ groups, one of which leaves, in which what changes is the elements M and M′", "Si(GeH₃)(OH)₂–GeH₃ with each etchant"], "structures_ang": {"the separate cluster": ["O -1.335 -1.035 1.150", "Si -0.541 0.064 0.185", "O -1.574 1.255 -0.349", "Ge 1.015 1.164 1.622", "Ge 0.428 -1.064 -1.697", "H -1.884 -1.717 0.731", "H -2.167 1.060 -1.092", "H 0.290 1.842 2.804", "H 2.030 0.153 2.190", "H 1.793 2.245 0.845", "H 1.190 -0.071 -2.600", "H 1.421 -2.152 -1.238", "H -0.665 -1.744 -2.552"], "the reactants' complex": ["O -1.983 -0.393 1.358", "Si -1.634 1.004 0.550", "O 0.017 1.252 0.527", "Ge -2.447 0.919 -1.709", "Ge -2.563 2.803 1.821", "F -0.232 -2.251 0.854", "C 0.980 -1.101 -3.578", "C 0.858 -1.119 -2.085", "O 0.193 -2.138 -1.603", "O 1.329 -0.224 -1.368", "O 1.727 -1.624 2.181", "O 3.416 -1.159 0.284", "O 1.272 0.797 2.919", "H -1.379 -1.164 1.178", "H 0.536 0.703 -0.110", "H -2.115 -0.420 -2.400", "H -1.848 2.057 -2.565", "H -3.984 1.083 -1.731", "H -1.876 2.909 3.200", "H -2.379 4.147 1.086", "H -4.073 2.590 2.053", "H 0.808 1.080 2.092", "H 0.055 -0.653 -3.980", "H 1.832 -0.482 -3.885", "H 1.065 -2.119 -3.981", "H 0.070 -2.117 -0.585", "H 2.458 -1.473 1.482", "H 0.881 -1.912 1.641", "H 4.067 -0.475 0.506", "H 2.795 -0.735 -0.346", "H 0.623 0.909 3.631", "H 1.531 -0.693 2.563"], "saddle 1": ["O 0.717 2.669 -1.128", "Si 0.437 1.025 -1.519", "O -0.960 0.760 -0.612", "Ge 0.095 1.075 -3.880", "Ge 2.389 0.062 -0.549", "F 0.149 -1.190 -2.052", "C -0.905 -3.764 1.606", "C -0.819 -2.699 0.554", "O -0.161 -3.026 -0.522", "O -1.321 -1.573 0.708", "O -1.314 1.983 1.615", "O 0.910 3.254 1.524", "O -1.519 -0.149 3.022", "H 0.159 3.333 -1.562", "H -1.117 -0.174 -0.323", "H -1.249 0.423 -4.276", "H 0.083 2.520 -4.442", "H 1.216 0.316 -4.623", "H 3.278 1.112 0.163", "H 2.009 -1.000 0.507", "H 3.271 -0.635 -1.607", "H -1.227 1.550 0.687", "H 0.080 -3.846 2.094", "H -1.660 -3.508 2.359", "H -1.129 -4.738 1.148", "H -0.046 -2.205 -1.193", "H 1.669 2.780 1.899", "H -1.354 1.188 2.267", "H -0.427 2.485 1.734", "H 0.968 3.109 0.544", "H -0.755 -0.347 3.586", "H -1.468 -0.793 2.273"], "intermediate 1": ["O 0.682 2.546 -1.167", "Si 0.399 0.856 -1.560", "O -1.004 0.734 -0.598", "Ge 0.101 1.157 -3.921", "Ge 2.432 0.123 -0.527", "F 0.149 -0.998 -1.973", "C -0.957 -3.818 1.629", "C -0.882 -2.722 0.611", "O -0.140 -2.998 -0.438", "O -1.451 -1.634 0.744", "O -1.252 1.980 1.595", "O 0.991 3.200 1.415", "O -1.517 -0.127 3.057", "H 0.068 3.184 -1.563", "H -1.238 -0.182 -0.321", "H -1.156 0.430 -4.458", "H -0.026 2.642 -4.352", "H 1.300 0.580 -4.715", "H 3.272 1.247 0.133", "H 2.132 -0.913 0.586", "H 3.370 -0.593 -1.529", "H -1.189 1.523 0.664", "H 0.008 -3.858 2.162", "H -1.761 -3.622 2.348", "H -1.102 -4.790 1.135", "H -0.053 -2.197 -1.050", "H 1.756 2.721 1.772", "H -1.306 1.206 2.261", "H -0.351 2.462 1.691", "H 0.993 3.006 0.435", "H -0.749 -0.354 3.606", "H -1.521 -0.791 2.328"], "saddle 2": ["O 0.552 -1.725 0.139", "Si -0.888 -1.918 -0.675", "O -1.476 -0.578 -1.477", "Ge -2.425 -3.561 0.085", "Ge -1.966 -0.371 1.854", "F -0.220 -2.628 -2.007", "C 0.461 3.177 2.084", "C 0.847 2.536 0.788", "O -0.080 2.618 -0.144", "O 1.930 1.969 0.618", "O 0.252 1.264 -2.448", "O 2.656 0.865 -1.600", "O 2.955 -1.596 -1.102", "H 0.497 -1.261 0.990", "H -1.999 0.003 -0.899", "H -2.421 -4.846 -0.784", "H -2.080 -3.961 1.532", "H -3.851 -2.976 0.069", "H -2.963 -0.982 2.929", "H -2.604 1.086 1.808", "H -0.789 -0.020 2.872", "H 2.119 -1.755 -0.596", "H -0.323 2.559 2.551", "H 0.033 4.173 1.901", "H 1.326 3.242 2.754", "H 0.150 2.149 -0.999", "H -0.014 1.676 -3.284", "H -0.395 0.540 -2.253", "H 1.783 0.934 -2.107", "H 2.423 1.304 -0.709", "H 3.679 -1.771 -0.479", "H 2.831 -0.144 -1.409"], "intermediate 2": ["O -0.202 -1.268 -1.139", "Si 0.821 -2.448 -0.632", "O 2.314 -1.850 -0.354", "Ge -0.105 -3.809 1.088", "Ge -2.699 -0.322 0.696", "F 1.066 -3.411 -1.918", "C 0.388 2.088 1.283", "C 1.128 0.790 1.345", "O 0.539 -0.248 1.915", "O 2.249 0.620 0.862", "O 0.219 0.976 -2.379", "O -1.824 2.388 -1.699", "O 2.425 1.959 -1.551", "H -1.054 -1.078 -0.607", "H 2.400 -1.007 0.152", "H 0.906 -4.909 1.469", "H -0.440 -2.984 2.340", "H -1.392 -4.482 0.573", "H -3.183 1.180 0.394", "H -2.082 0.061 2.136", "H -4.099 -0.804 1.278", "H 1.109 1.389 -2.056", "H -0.362 2.007 0.480", "H 1.078 2.906 1.047", "H -0.148 2.281 2.222", "H -0.412 -0.081 2.124", "H 0.100 0.084 -1.913", "H -0.565 1.572 -2.090", "H -1.595 3.265 -1.351", "H -2.294 1.940 -0.965", "H 3.173 1.648 -2.085", "H 2.542 1.546 -0.665"], "saddle 3": ["O 0.499 1.808 -2.532", "Si 1.558 1.797 -1.290", "O 0.802 1.707 0.165", "Ge 3.254 0.133 -1.380", "Ge -2.670 2.876 -0.228", "F 2.274 3.251 -1.401", "C -1.957 -0.703 0.430", "C -1.329 -0.608 -0.932", "O -1.717 0.354 -1.725", "O -0.447 -1.395 -1.316", "O -0.553 -4.072 1.905", "O 0.956 -2.474 0.535", "O 1.376 -0.364 1.908", "H -0.315 1.263 -2.436", "H -0.014 2.226 0.336", "H 4.237 0.481 -2.513", "H 4.022 0.088 -0.047", "H 2.638 -1.246 -1.658", "H -3.738 2.974 0.932", "H -2.916 4.283 -0.904", "H -1.395 3.292 0.642", "H 2.313 -0.244 2.130", "H -1.665 -1.633 0.930", "H -3.051 -0.636 0.348", "H -1.619 0.157 1.030", "H -2.236 1.231 -1.192", "H -0.097 -4.507 2.644", "H -1.275 -3.568 2.316", "H 0.375 -2.126 -0.234", "H 0.379 -3.104 1.090", "H 1.164 -1.643 1.112", "H 1.148 0.404 1.333"], "the products' complex": ["O -0.078 0.644 -2.042", "Si -1.266 1.239 -1.096", "O -0.807 1.061 0.464", "Ge -3.423 0.345 -1.558", "Ge 2.659 2.864 -1.188", "F -1.315 2.827 -1.435", "C 3.423 -1.297 0.804", "C 2.086 -0.786 0.367", "O 1.571 -1.083 -0.717", "O 1.512 0.030 1.224", "O -2.468 0.218 2.256", "O -0.828 -2.657 -0.399", "O -1.513 -2.302 2.232", "H 3.819 3.830 -0.879", "H -1.476 0.790 1.180", "H -3.795 0.600 -3.031", "H -4.487 0.995 -0.654", "H -3.423 -1.174 -1.305", "H 2.008 3.266 -2.522", "H 1.618 2.946 -0.061", "H 3.207 1.432 -1.290", "H 0.635 0.393 0.889", "H 3.710 -2.175 0.214", "H 3.420 -1.526 1.878", "H 4.160 -0.494 0.634", "H -2.145 -3.002 2.457", "H -2.314 0.604 3.132", "H -2.169 -0.729 2.324", "H -0.045 -2.104 -0.592", "H 0.537 -0.004 -1.617", "H -1.536 -2.292 -0.953", "H -1.278 -2.460 1.283"], "intermediate 3": ["O -0.421 0.195 0.416", "Si 1.067 0.077 -0.350", "O 1.805 1.224 1.047", "Ge 1.659 1.709 -2.006", "Ge 2.544 -1.693 0.305", "F 0.412 -0.963 -1.647", "C -3.890 -3.062 -1.341", "C -2.669 -2.216 -1.143", "O -1.695 -2.477 -2.002", "O -2.564 -1.356 -0.272", "O -1.601 2.643 0.757", "O 0.883 3.681 1.075", "O 1.561 0.194 3.483", "H -1.140 -0.392 0.077", "H 1.696 0.867 1.978", "H 2.426 1.039 -3.169", "H 0.380 2.329 -2.618", "H 2.533 2.875 -1.492", "H 3.611 -1.936 -0.788", "H 3.300 -1.454 1.632", "H 1.755 -3.016 0.454", "H -1.231 1.730 0.677", "H -4.658 -2.806 -0.603", "H -4.278 -2.908 -2.360", "H -3.616 -4.125 -1.250", "H -0.904 -1.893 -1.838", "H 1.490 2.184 1.062", "H -2.129 2.635 1.570", "H -0.074 3.447 0.954", "H 1.143 4.136 0.259", "H 0.635 0.018 3.713", "H 1.970 -0.684 3.421"], "saddle 4": ["O -0.092 1.115 -0.734", "Si 1.227 0.194 -0.414", "O 1.984 1.133 0.877", "Ge 2.893 0.240 -2.128", "Ge 0.836 -1.877 0.722", "F 0.153 -1.277 -2.264", "C -4.131 -1.749 -0.662", "C -2.797 -1.166 -1.046", "O -2.093 -1.843 -1.880", "O -2.412 -0.087 -0.533", "O 3.286 3.243 0.271", "O -1.959 0.353 2.193", "O 0.450 1.385 2.843", "H -0.974 0.644 -0.758", "H 1.382 1.268 1.734", "H 2.314 0.871 -3.409", "H 4.134 1.058 -1.705", "H 3.357 -1.192 -2.452", "H 1.288 -1.779 2.196", "H -0.646 -2.285 0.702", "H 1.659 -2.996 0.052", "H 2.703 3.979 0.020", "H -3.962 -2.452 0.171", "H -4.817 -0.964 -0.317", "H -4.572 -2.312 -1.495", "H -0.953 -1.502 -2.063", "H 2.489 2.001 0.648", "H 3.796 3.041 -0.532", "H -2.688 0.894 2.530", "H -2.173 0.200 1.245", "H 0.759 0.850 3.592", "H -0.441 1.010 2.596"]}, "run_times": ["search by a learned potential (OrbMol-v2) plus a model of solvation (32 atoms): 801 s on 32 vCPUs (AMD EPYC).", "convergence of saddles, with the descents to their ends, by B3LYP-D4 in C-PCM water, in PySCF, 5 runs (32 atoms): 673 to 1,595 s each on 16 vCPUs (AMD EPYC, Intel Xeon).", "relaxation of the lowest candidates by B3LYP-D4 in C-PCM water, in PySCF, 7 runs (32 atoms): 61 to 764 s each on 16 vCPUs (AMD EPYC).", "vibrations by B3LYP-D4 in C-PCM water, in PySCF, 9 runs (32 atoms): 841 to 1,336 s each on 32 vCPUs (AMD EPYC, Intel Xeon).", "def2-TZVPD single points in PySCF, in four functionals in SMD water, and in ωB97M-V also in C-PCM and a vacuum, 11 runs (32 atoms): 800 to 1,470 s each on 8 vCPUs (AMD EPYC, Intel Xeon).", "search by a learned potential (OrbMol-v2) plus a model of solvation, 3 runs (13 to 19 atoms): 92 to 799 s each on 16 vCPUs (AMD EPYC, Intel Xeon).", "relaxation of the lowest candidates by B3LYP-D4 in C-PCM water, in PySCF, 6 runs (2 to 19 atoms): 12 to 205 s each on 4 vCPUs (AMD EPYC, Intel Xeon).", "vibrations by B3LYP-D4 in C-PCM water, in PySCF, 3 runs (13 to 19 atoms): 135 to 224 s each on 16 vCPUs (AMD EPYC).", "def2-TZVPD single points in PySCF, in four functionals in SMD water, and in ωB97M-V also in C-PCM and a vacuum, 6 runs (2 to 19 atoms): 11 to 358 s each on 4 vCPUs (AMD EPYC).", "search by a learned potential (OrbMol-v2) plus a model of solvation, 3 runs (2 to 10 atoms): 11 to 236 s each on 4 vCPUs (AMD EPYC).", "vibrations by B3LYP-D4 in C-PCM water, in PySCF, 3 runs (2 to 10 atoms): 7 to 152 s each on 4 vCPUs (AMD EPYC, Intel Xeon).", "ωB97M-V/def2-QZVPPD single point in SMD water, in PySCF, 9 runs (32 atoms): 280 to 566 s each on 32 vCPUs (AMD EPYC, Intel Xeon).", "ωB97M-V/def2-QZVPPD single point in SMD water, in PySCF (13 atoms): 131 s on 4 vCPUs (AMD EPYC).", "ωB97M-V/def2-QZVPPD single point in SMD water, in PySCF (19 atoms): 136 s on 8 vCPUs (AMD EPYC)."]}